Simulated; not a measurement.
{"title": "Infrared bands of the groups that end Si₀.₅Ge₀.₅(100)-(2×1), with one Cl on each dimer atom", "sort": "a face's ending", "surface": "Si₀.₅Ge₀.₅(100)-(2×1), with one Cl on each dimer atom", "series": [{"series": "faces that are ended with Cl", "what_changes": "the surface", "here": "Si₀.₅Ge₀.₅(100)-(2×1), with one Cl on each dimer atom"}], "method": {"structures": "The slab was cut from the bulk crystal, with 7 atomic layers and an H-capped back. The lowest 2 layers and their H are held. The alloy is one random arrangement, with each layer half Ge and every dimer Si–Ge, whereas Ge gathers at a real face. r²SCAN+rVV10 in our DFT code relaxed the slab. The periodic cell is 11.07 by 11.07 Å at 90°, with about 10 Å of vacuum along z. For this record each method relaxed all but the 32 held atoms again, in that same cell, by our quasi-Newton optimiser on VASP's forces, to 0.015 eV/Å unless a doubt says otherwise.", "dft": "Plane-wave PAW DFT in VASP 6.6.1, with a cutoff of 520 eV, a 2×2 mesh of k-points shifted from Γ by 0.5 and 0.5 of a step, Gaussian smearing of 0.01 eV, a dipole correction, and no spin unless a note says so. The slab's Ge has no semicore shells, but for some or all of the atoms that move. A value is r²SCAN+rVV10's unless it names another method.", "vibrations": "Each method's force constants are from central differences of its forces, at ±0.03 Å, or ±0.015 Å for an H on C, N, O, F or another H. Only the atoms whose positions are listed move: the top's ending groups, and usually the atoms that hold them. The others are held in place, and atoms that a translation of the slab relates share their constants.", "bands": "A band gathers nearby modes with one assignment, and gives their summed intensity and their mean wavenumber, weighted by the intensities of r²SCAN+rVV10's modes. Another method's modes, and those with every moving H replaced by D, are matched by overlap, and left out where that is poor. Modes under 300 cm⁻¹ aren't given, nor the slab's own, nor most that are dark because like groups move out of phase. A band's coupling is the kinetic energy that the held neighbours would have as free masses, as a share of its own. It's stated from 4%, where the band is less sure, and the band is left out from 8%, or from 30% for a ligand's own motion. Some that are given still lie among the slab's own phonons, and would mix with them.", "assignments": "Our code makes the assignments, by each bond's share of the potential energy and the bends' kinetic energies. Shares are rough for bends, and for bonds in a ring or a bridge, so a name with a share under half is unsure too. “On” lists a group's bonded neighbours, and a dash says nothing of a bond's order. A force constant is the Cartesian one between the bond's two atoms, along the bond, and not a valence one.", "intensities": "An intensity is the usual double-harmonic one, per mole of cells, for only the named directions of the field. The normal one is from the slope of the whole cell's dipole, so it includes the slab's screening, and is that for a field in the vacuum. That slope is found from the forces in fields of ±0.1 V/Å. The in-plane one sums both directions, from PBEsol's Born charges by perturbation theory, with no dipole correction. These are rough on so few k-points, and what their sum misses zero by is taken off the slab's own heavy atoms. "}, "known_errors": ["Against 31 measured bands of groups on semiconductors, r²SCAN+rVV10's wavenumbers (with anharmonicity for stretches of H, and otherwise harmonic) are a median 0.6% off, or 12 cm⁻¹, with 12 too high. 30 are within 6%, and the worst is 7% off. Of 23 differences of 20 cm⁻¹ or more between like bands, 23 have the right sign, and their median error is 30%. That passed our marks, which were a median of 2.5%, nine in ten within 6%, four signs in five, and differences to 50%.", "Intensities weren't checked on surfaces. In 21 measured bands of 8 small gases, r²SCAN+rVV10's are a median 18% off, and lie between 0.7 and 1.6 times the measured ones, which are themselves unsure by 10 to 20%.", "On 10 structures, letting one more shell of atoms move moved the bands above 1200 cm⁻¹ by a median of under 0.1% (at most 0.9%), and moved or split the lower ones by a median 0.7% (at most 7.4%). The former's intensities of over 10 km/mol changed by a median of under 1% (at most 87%).", "On 10 structures, a cutoff of 800 eV with finer grids (or on a metal a finer k-mesh and semicore shells) moved the bands above 1200 cm⁻¹ by a median 0.4% (at most 0.9%), and moved or split the lower ones by a median 0.2% (at most 2.1%). The former's intensities of over 10 km/mol changed by a median 3% (at most 25%).", "Wavenumbers are unscaled, and are for this one structure at rest, with its periodic images moving in phase. Overtones, Fermi resonances, line widths, temperature, other conformers and sites, and coupling to groups that are held are all left out."], "on_this_surface": {"moving_atoms": "Ge₄Si₄Cl₈", "modes_given": "8 of 48", "bands": [{"assignment": "Si–Cl stretch of Cl on Si", "at": "Cl73 Cl75 Cl77 Cl79", "modes": 4, "harmonic_per_cm": {"r²SCAN+rVV10": 567, "rev-vdW-DF2": 544, "PBEsol": 557}, "range_per_cm": [559, 575], "by_field_per_cm": {"normal": 575, "in_plane": 560}, "normal_intensity_km_per_mol": {"r²SCAN+rVV10": 60, "rev-vdW-DF2": 52, "PBEsol": 54}, "in_plane_intensity_km_per_mol": {"PBEsol": 73}, "bond_Å": {"r²SCAN+rVV10": 2.044, "rev-vdW-DF2": 2.061, "PBEsol": 2.05}, "force_constant_eV_per_Å2": 15.8}, {"assignment": "Ge–Cl stretch of Cl on Ge", "at": "Cl74 Cl76 Cl78 Cl80", "modes": 4, "harmonic_per_cm": {"r²SCAN+rVV10": 402, "rev-vdW-DF2": 384, "PBEsol": 395}, "range_per_cm": [401, 405], "normal_intensity_km_per_mol": {"r²SCAN+rVV10": 23, "rev-vdW-DF2": 20, "PBEsol": 20}, "in_plane_intensity_km_per_mol": {"PBEsol": 50}, "bond_Å": {"r²SCAN+rVV10": 2.165, "rev-vdW-DF2": 2.182, "PBEsol": 2.164}, "force_constant_eV_per_Å2": 12.8}], "agreement": "rev-vdW-DF2's wavenumbers lie a mean 4.3% below r²SCAN+rVV10's, and it agrees on the order of 1 of 1 pair of bands 20 to 200 cm⁻¹ apart. PBEsol's wavenumbers lie a mean 1.8% below r²SCAN+rVV10's, and it agrees on the order of 1 of 1 pair of bands 20 to 200 cm⁻¹ apart.", "positions_Å": "Si49 6.04 5.10 13.88; Ge50 8.81 7.78 13.85; Si51 16.08 11.51 13.89; Ge52 7.76 3.33 13.89; Si53 10.55 6.03 13.91; Ge54 13.31 8.88 13.85; Si55 11.55 10.61 13.84; Ge56 14.33 13.25 13.87; Cl73 5.56 5.63 15.80; Cl74 8.26 8.31 15.87; Cl75 16.56 11.00 15.80; Cl76 8.27 2.85 15.94; Cl77 11.02 5.53 15.83; Cl78 13.82 8.40 15.90; Cl79 11.05 11.14 15.75; Cl80 13.77 13.75 15.90"}, "run_times": ["r²SCAN+rVV10 relaxation in VASP, after a rough warm-up in PBEsol (80 atoms): 468 s on 32 vCPUs (AMD EPYC).", "r²SCAN+rVV10 force constants and dipole derivatives by finite differences in VASP, after a rough warm-up in PBEsol, 4 runs (80 atoms): 6,050 to 10,104 s each on 32 vCPUs (AMD EPYC).", "r²SCAN+rVV10 forces in two fields along the normal in VASP, after a rough warm-up in PBEsol (80 atoms): 807 s on 32 vCPUs (AMD EPYC).", "rev-vdW-DF2 relaxation in VASP, after a rough warm-up in PBEsol (80 atoms): 912 s on 16 vCPUs (AMD EPYC).", "rev-vdW-DF2 force constants and dipole derivatives by finite differences in VASP, after a rough warm-up in PBEsol, 2 runs (80 atoms): 9,597 to 10,090 s each on 16 vCPUs (AMD EPYC).", "rev-vdW-DF2 forces in two fields along the normal in VASP, after a rough warm-up in PBEsol (80 atoms): 521 s on 16 vCPUs (AMD EPYC).", "PBEsol relaxation in VASP, after a rough warm-up in PBEsol (80 atoms): 494 s on 16 vCPUs (AMD EPYC).", "PBEsol force constants and dipole derivatives by finite differences in VASP, after a rough warm-up in PBEsol, 2 runs (80 atoms): 4,199 to 6,294 s each on 16 vCPUs (AMD EPYC).", "PBEsol Born charges by perturbation theory in VASP, after a rough warm-up in PBEsol (80 atoms): 1,698 s on 16 vCPUs (Intel Xeon).", "PBEsol forces in two fields along the normal in VASP, after a rough warm-up in PBEsol (80 atoms): 555 s on 16 vCPUs (AMD EPYC)."]}